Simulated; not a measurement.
{"formula": "IrAsTe", "space_group": "P2_1/c", "property": "orbital make-up of the electronic states", "method": {"name": "r²SCAN, with Löwdin's projections of the states", "program": "our DFT code", "known_error": "In our tests on 61 crystals, our DFT code and VASP agreed within 0.05 eV on a centre and 1 point on a share nine times in ten, but another choice of orbitals often changes a share by 10 to 60% of itself, and typically moves a centre by 0.1 eV, or by 0.3 for an early metal's d and 0.7 for a metal's p."}, "notes": ["Our DFT code projects the states on free atoms' orbitals, made orthogonal by Löwdin's method, and our own script averages over energy, so counts and shares are approximate.", "A shell's centre is the mean energy of the middle 80% of its filled states, over all its element's atoms, and its marks are the means around their 10% and 90% points. Its count includes its share of the bonds, so a formally empty shell has one too.", "Energies are from the valence-band top, and states are counted down to −12 eV, or −17 for As 4s, As 4p, Te 5s and Te 5p. A shell may have gaps between its marks, so its centre is a mean and needn't be a level. Weight in a distant band can pull a mark far out, and the centre too.", "The shares of the highest filled and the lowest empty state are means over any states that are degenerate with them. Those within 0.3 eV can differ, since a flatter band nearby can outweigh that state.", "The rest of the states lies in shells that aren't named, such as most elements' outer s, or in no orbital, as between the atoms. Most metals' empty p shells aren't projected on, so their neighbours' counts and shares take in part of that weight.", "These states are calculated without spin–orbit coupling, which would split Ir 5d and Te 5p."], "caution": "The crystal's structure or ground state is in some doubt; see the notes after the results.", "structure": {"cell": {"a": 6.434, "b": 6.204, "c": 6.414, "beta": 104.33}, "sites": [["Ir", "4e", 0.2358, 0.0129, 0.2457], ["As", "4e", 0.134, 0.1303, 0.8641], ["Te", "4e", 0.3481, 0.624, 0.1519]], "relaxed_in": "r²SCAN", "starting_structure": "a calculated one from the Alexandria database"}, "values": {"filled_shells": {"Ir 5d": {"electrons_per_atom": 8.0, "centre_eV": -3.35, "lower_mark_eV": -5.8, "upper_mark_eV": -1.7}, "As 4s": {"electrons_per_atom": 1.7, "centre_eV": -11.62, "lower_mark_eV": -13.5, "upper_mark_eV": -7.0}, "As 4p": {"electrons_per_atom": 3.4, "centre_eV": -4.11, "lower_mark_eV": -7.4, "upper_mark_eV": -1.4}, "Te 5s": {"electrons_per_atom": 1.8, "centre_eV": -12.41, "lower_mark_eV": -13.9, "upper_mark_eV": -7.6}, "Te 5p": {"electrons_per_atom": 4.0, "centre_eV": -4.3, "lower_mark_eV": -7.4, "upper_mark_eV": -1.4}}, "shares_within_0.3_eV_of_the_valence_band_top_percent": {"Te 5p": 43, "As 4p": 34, "Ir 5d": 16, "As 4s": 1, "the rest": 6}, "shares_within_0.3_eV_of_the_conduction_band_bottom_percent": {"Ir 5d": 59, "As 4s": 13, "Te 5s": 10, "As 4p": 9, "Te 5p": 6, "the rest": 3}, "shares_of_the_highest_filled_state_percent": {"Te 5p": 46, "As 4p": 36, "Ir 5d": 13, "the rest": 6}, "shares_of_the_lowest_empty_state_percent": {"Ir 5d": 65, "As 4s": 14, "Te 5s": 10, "As 4p": 7, "Te 5p": 1, "the rest": 3}}, "ground_state": {"method": "r²SCAN", "program": "our DFT code", "energy_above_hull_meV_per_atom": 7, "magnetic_order": "none"}, "notes_on_the_results": {"notes": ["The remaining notes are on the crystal's structure and ground state.", "The crystal lies 7 meV per atom above another structure of this formula, one from the Materials Project in space group P2_13.", "In r²SCAN, a gap as narrow as this crystal's is often half the real one, or less."]}, "run_times": {"this_property": ["Our DFT code, r²SCAN single point with density of states (12 atoms, 5×5×5 k-mesh, 9×9×9 k-mesh for the density of states): 35 s on 16 vCPUs (AMD EPYC)."]}}